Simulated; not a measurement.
{"material": "amorphous In₅₅Sn₄₅ oxide", "family": "amorphous oxide semiconductors", "design": {"base": "Sn", "second": "In", "second_percent": 55, "third": null, "third_percent": 0, "fourth": null, "fourth_percent": 0}, "nominal_atomic_percent": {"In": 20.18, "O": 63.3, "Sn": 16.51}, "method": "The learned potential PET-MAD-S 1.6 cooled 6 melts of about 99 atoms (starting temperature 3400 to 3900 K) at 74 to 260 K/ps, with its pressure corrected to DFT's, to 45% of their starting temperature, and then to 300 K in a few ps. r²SCAN+rVV10 then relaxed each glass's atoms and volume at 0 K. Springs kept the hot anions from pairing. So fast a quench leaves more disorder than a real glass has, and the composition may really crystallise or unmix. VASP then calculated the cells in r²SCAN+rVV10 at one k-point, without spin. A cell counts as relaxed if no force is over 0.15 eV/Å. A learned potential proposes how the ions follow a strain or a field, and directions in which it slides are pinned. That can leave one cell's modulus a fifth too high. The moduli are Voigt's averages, an upper bound. Neighbours are counted within 1.32 times the cation's usual distance to its three nearest anions, and their means are over the cations. The mean bond length averages each kind of bond's median. The formation energy is from the elements' crystals and molecules, whose runs had their own cutoff and k-meshes, with no correction. The electrons' responses are plain r²SCAN's. ε∞ is from our DFT code, by perturbation theory on a 3×3×3 mesh, with the cells as VASP had relaxed them. The ions' part of κ is VASP's, with Born charges from a finite field at one k-point. The spectrum is VASP's, of independent electrons on a 3×3×3 mesh, with the empty bands raised by HSE06's shift. Tauc's line is fitted where α is 30,000 to 200,000 per cm, and no gap is given where it ends well below the cells' lowest transitions. The index is at 633 nm, from our DFT code's ε∞, with that spectrum's dispersion.", "check_against_measurements": {"summary": "Against measurements on dense films and bulk glasses of oxides and oxynitrides, this method's mean error, and its root-mean-square error in a change, were: density 1% low and 5% (45 cases); Young's modulus 18% low and 21% (29 cases); index 1% high and 3% (34 cases); dielectric constant κ 3% low and 37% (76 cases); Tauc gap 13% low and 23% (31 cases, and 1 with no value). Over amorphous materials of all sorts, they were 1% high and 2% for 50 bond lengths, and 1% high and 13% for 53 coordination numbers. No formation energy or thermal conductivity was compared. Those cases had ε∞ from VASP's finite field at one k-point, so the index and κ with our DFT code's ε∞ haven't been compared with measurements.", "properties": {"density": {"bar": "met", "least_change_taken_as_resolved": "12%"}, "Young's modulus": {"bar": "missed, with an error in a change of 21% (23% among films), against a bar of 11% and 64% for predicting no change", "least_change_taken_as_resolved": "26%"}, "refractive index": {"bar": "missed, with an error in a change of 4.1% among films, against a bar of 3.5% and 19% for predicting no change", "least_change_taken_as_resolved": "7%"}, "dielectric constant κ": {"bar": "missed, with an error in a change of 37% (45% among films), against a bar of 15% and 90% for predicting no change", "least_change_taken_as_resolved": "57%"}, "mean bond length": {"bar": "missed, with an error in a change of 2.7% among films, against a bar of 2% and 22% for predicting no change", "least_change_taken_as_resolved": "4%"}, "mean coordination number": {"bar": "missed, with an error in a change of 13% (15% among films), against a bar of 10% and 69% for predicting no change", "least_change_taken_as_resolved": "17%"}}}, "density_g_per_cm3": {"mean": 6.709, "standard_error": 0.071, "cells": 6}, "youngs_modulus_gpa": {"mean": 116.64, "standard_error": 6.861, "cells": 6}, "refractive_index": {"mean": 2.15, "standard_error": 0.015, "cells": 4}, "static_dielectric_constant": {"mean": 15.369, "standard_error": 0.37, "cells": 4}, "mean_coordination": {"mean": 5.789, "standard_error": 0.046, "cells": 6}, "mean_bond_length_angstrom": {"mean": 2.12, "standard_error": 0.003, "cells": 6}, "formation_energy_ev_per_atom": {"mean": -1.782, "standard_error": 0.009, "cells": 6}, "reuss_lower_bound_on_youngs_modulus_gpa": 104.069, "neighbours": {"In": {"O": {"number": 5.758, "median_distance_angstrom": 2.166}}, "O": {"In": {"number": 1.838, "median_distance_angstrom": 2.166}, "Sn": {"number": 1.519, "median_distance_angstrom": 2.065}}, "Sn": {"O": {"number": 5.827, "median_distance_angstrom": 2.065}}}, "notes_on_the_results": {"remarks": ["3 of the 6 melts showed Bragg peaks at first, and ended amorphous only when cooled again, faster.", "HSE06's highest filled and lowest empty levels at Γ, which may be a defect's, lie 2.28, 2.10, 2.14, 2.20 eV apart in the cells. It puts the six levels on each side of the gap 1.09 eV further apart, on average, than r²SCAN does.", "No Tauc gap is given, since the fitted line ends below the cells' lowest transitions.", "The cells' own indices are 2.110, 2.171, 2.174, 2.145, and those cells' mean density is 6.695 g/cm³."]}, "run_times": ["melt and quench on the learned potential PET-MAD-S 1.6, 6 runs (98 to 101 atoms): 7,139 to 14,833 s each on 4 vCPUs (Intel Xeon).", "r²SCAN response to a field in our DFT code, 4 runs (98 to 101 atoms): 29 to 34 s each on one H100."]}